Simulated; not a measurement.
{"formula": "ScFeCo2Sb2", "space_group": "Pmn2_1", "property": "Mössbauer parameters", "of": {"nucleus": "121Sb"}, "method": {"name": "r²SCAN", "program": "dft", "known_error": "In our tests its isomer shifts missed 16 measured ones by 0.5 mm/s on average, and its quadrupole couplings missed 83 measured ones of various elements, three of them Sb's, by 10% in the median."}, "notes": ["The parameters are for atoms at rest. Velocities are for the γ ray of 37.13 keV. The coupling is eQVzz, for the ground level's tabulated quadrupole moment Q of −543 mb (Stone, IAEA, INDC(NDS)-0833, 2021). A site's number counts its element's sites in the structure's order.", "The hyperfine field rests on the calculated magnetic order, leaves out its orbital and dipolar parts, and isn't given as a value. At Sb in Pd₂MnSb it was 15% too large (Phys. Rev. C 13, OSTI 7362589).", "The isomer shift is against InSb, from the density at the nucleus by a straight line that is fitted to the measured shifts of 16 sites. In our tests that line put InSb itself at +0.47 mm/s, and not at zero. How well it ranks similar crystals hasn't been tested.", "Spin–orbit coupling is left out, which can move the gradients at and beside Sb. In our tests it moved some heavy elements' by next to nothing, and Bi's in Bi₂Se₃ by over half.", "The gradients are those of the magnetic state, whose order, uneven filling of the orbitals or slight distortion can give a site a gradient or an asymmetry that the structure's symmetry forbids.", "Where the asymmetry is near 1, the signs and Vzz's axis say little.", "The remaining notes are on the crystal's structure and ground state.", "r²SCAN puts the magnetic metals Cr, Fe and Co too low in energy beside many of their compounds, so one that has been made can seem unstable, most of all where that element is among its competing phases.", "r²SCAN can give a metal moments that are too large, or that the real one lacks, and can choose the wrong order."], "values": {"sites": {"Sb1": {"isomer_shift_mm_per_s": 2.39, "quadrupole_coupling_mm_per_s": -3.32, "Vzz_1e21_V_per_m2": 7.57, "asymmetry": 0.29, "Vzz_axis": "at 43° to its shortest bond (to Co)", "contact_hyperfine_field_T": null}, "Sb2": {"isomer_shift_mm_per_s": 2.31, "quadrupole_coupling_mm_per_s": 2.33, "Vzz_1e21_V_per_m2": -5.31, "asymmetry": 0.86, "Vzz_axis": "at 52° to its shortest bond (to Co)", "contact_hyperfine_field_T": null}}, "mean_isomer_shift_mm_per_s": 2.35}, "structure": {"cell": {"a": 4.205, "b": 8.298, "c": 5.937}, "sites": [["Sc", "2a", 0, 0.121, 0], ["Fe", "2a", 0, 0.6185, 0.0116], ["Co", "2a", 0, 0.3894, 0.2674], ["Co", "2a", 0, 0.8574, 0.2461], ["Sb", "2a", 0, 0.1323, 0.4997], ["Sb", "2a", 0, 0.6249, 0.5237]], "relaxed_in": "r²SCAN", "starting_structure": "a calculated one from the Open Quantum Materials Database"}, "ground_state": {"method": "r²SCAN", "program": "dft", "energy_above_hull_meV_per_atom": 165, "magnetic_order": "ferrimagnetic"}, "notes_on_the_results": {"notes": ["At Sb1 the calculation gives a contact hyperfine field of +13.4 T, counted as positive along the crystal's net spin moment.", "At Sb2 the calculation gives a contact hyperfine field of +36.2 T, counted as positive along the crystal's net spin moment.", "By Löwdin's projections, Sb1's valence shell holds 1.57 s and 3.87 p electrons, of which the p orbital along the axis of Vzz holds 1.26 electrons, and the two across it 1.30 each on average; Sb2's valence shell holds 1.60 s and 3.83 p electrons, of which the p orbital along the axis of Vzz holds 1.29 electrons, and the two across it 1.27 each on average. These counts move charge from anions to cations, so they compare only between sites with like neighbours, and to about 0.03 electron. In our tests an imbalance of under 0.2 electron followed the gradient poorly. In a few test crystals an s electron was worth about −19 mm/s of shift, and a p electron +1."]}, "run_times": {"this_property": ["r²SCAN single point with electric field gradients, 2 runs (12 atoms, spin-polarised): 49 s (420 k-points) and 3.7 min (880 k-points) on 16 vCPUs.", "r²SCAN single point (12 atoms, 432 k-points, spin-polarised): 67 s on 16 vCPUs (AMD EPYC).", "Together these used 90 vCPU-minutes."]}}